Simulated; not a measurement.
{"material": "amorphous Al₀.₇Pr₀.₃O₁.₅ on 4H-SiC", "family": "amorphous insulators on GaN and silicon carbide", "design": {"channel": "4H-SiC", "host": "Al", "guest": "Pr", "share": 0.3, "nitrogen": 0}, "what": "one cell of amorphous Al₀.₇Pr₀.₃O₁.₅", "formula": "Al31Pr13O66", "method": "Quenched from the melt with the learned potential PET-MAD, which also gave the vibrations, and relaxed with its cell in r²SCAN (our DFT code). The gap with vibrations is from one snapshot, so its difference from the gap at rest is noisy. A gap is at Γ. It passes over one filled level for every 20 anions, and up to as many empty ones that are spread over fewer than ten atoms. Our DFT code is version 0.2.0, and VASP is version 6.6.1, in our patched build r10. PET-MAD gives forces in two ways, as the gradient of its energy and by a quicker direct prediction, which needn't agree with it. This cell was quenched with the gradient, and the glasses in the method's own check against measurements with the direct forces. The optical permittivity is from r²SCAN in VASP.", "check_against_measurements": {"summary": "Barriers for holes were compared with 18 photoemission values from three groups, mostly of simple oxides on GaN. A change of insulator within one group's values was 0.63 eV off, against 1.03 eV for predicting no change, but among the metal oxides alone it was hardly better than predicting no change. Barriers for electrons failed the same check (1.6 eV off, no better than no change), and oxynitrides, the interface's own dipole and the other properties are unchecked.", "properties": {"barrier for holes": {"bar": "missed, with an error in a change of 0.63 eV, where 0.5 was allowed and predicting no change gives 1.03", "least_change_taken_as_resolved": "0.65 eV"}}, "failed": {"barrier for electrons": "an error in a change of 1.63 eV, against a bar of 0.50 and 1.60 for predicting no change"}}, "known_limit": "Against 12 measured cases on GaN and SiC, ten of this method's conduction edges were within about 0.8 eV, as often high as low. MgO's was about 3 eV too low, and that of an oxide of Al and Ti 1.5 eV too high. So a change in the barrier for electrons between insulators was no better than predicting none. Where our DFT code holds a lanthanide's 4f shell in the core, it uses pslibrary's PAW files with an added f projector. That projector was set by agreement with VASP, so a repeat in VASP isn't wholly independent.", "caveats": ["The learned potential treated Pr as La. DFT has Pr with its 4f shell in the core, so the edges leave out any 4f levels.", "By our own rule, a cell is partly crystallised if its cations' strongest Bragg peak is over half a perfect crystal's. Glassy ones have 0.15 to 0.4 of it, and some lie between.", "The hybrid's gaps of these glasses can miss those of real films by about 2 eV either way. Silica's is 9.9 eV against a measured 8.9 (Afanas'ev and Stesmans, 2000), and MgO's barriers on GaN are 2.3 eV for holes and 0.1 for electrons, against a measured 1.2 and 2.8 (Supardan and colleagues, 2019)."], "quench_ps": 14.1, "partly_crystallised": false, "density_g_cm3": 4.177, "optical_permittivity_zz": 3.103, "gap_ev": {"r2scan": 4.316, "hse06": 5.336, "dielectric_dependent_pbe0": 6.756, "dielectric_dependent_pbe0_with_vibrations": 6.444}, "cations": {"Al": {"anions_around": 4.258, "median_bond_angstrom": 1.775}, "Pr": {"anions_around": 6.769, "median_bond_angstrom": 2.486}}, "largest_force_left_ev_angstrom": 0.031, "structure_from_learned_potential": {"lattice_angstrom": [[11.463, 0.0, 0.0], [0.0, 11.463, 0.0], [0.0, 0.0, 11.463]], "sites_fractional": [["O", 0.9632, 0.9393, 0.757], ["Pr", 0.9097, 0.8949, 0.9646], ["O", 0.5811, 0.8905, 0.67], ["O", 0.0663, 0.3741, 0.5635], ["O", 0.3433, 0.1728, 0.1529], ["Pr", 0.0065, 0.5648, 0.9244], ["Al", 0.5761, 0.2638, 0.6549], ["Pr", 0.9185, 0.2516, 0.0845], ["Al", 0.3402, 0.2341, 0.2933], ["O", 0.7928, 0.9407, 0.1682], ["Al", 0.1746, 0.435, 0.3576], ["O", 0.5177, 0.3027, 0.0292], ["O", 0.7248, 0.3192, 0.6641], ["O", 0.3417, 0.7385, 0.9385], ["O", 0.1677, 0.7001, 0.4483], ["O", 0.8654, 0.7072, 0.9874], ["Al", 0.5287, 0.0295, 0.6322], ["O", 0.4974, 0.9542, 0.4764], ["Pr", 0.081, 0.6915, 0.2586], ["O", 0.3914, 0.1257, 0.3868], ["Al", 0.8346, 0.6546, 0.6283], ["Al", 0.5465, 0.0846, 0.4028], ["Al", 0.3695, 0.2606, 0.0362], ["O", 0.1657, 0.8528, 0.6405], ["O", 0.5533, 0.0469, 0.2416], ["O", 0.2432, 0.9061, 0.082], ["O", 0.0243, 0.893, 0.1531], ["Al", 0.2065, 0.7851, 0.9902], ["O", 0.1571, 0.6604, 0.068], ["O", 0.4479, 0.9788, 0.9085], ["Pr", 0.3991, 0.9208, 0.2326], ["Al", 0.5551, 0.6091, 0.8247], ["O", 0.8454, 0.6108, 0.2498], ["O", 0.5777, 0.1526, 0.5404], ["O", 0.8405, 0.5173, 0.6816], ["Pr", 0.6307, 0.3561, 0.2091], ["O", 0.8361, 0.355, 0.2624], ["Al", 0.1741, 0.4665, 0.6195], ["O", 0.38, 0.0504, 0.6755], ["O", 0.7286, 0.1692, 0.1222], ["Al", 0.1419, 0.995, 0.1529], ["O", 0.2511, 0.5535, 0.2759], ["O", 0.2497, 0.4867, 0.4856], ["O", 0.2861, 0.4175, 0.7237], ["Al", 0.493, 0.4296, 0.4309], ["Al", 0.7034, 0.0543, 0.2192], ["Al", 0.0389, 0.2266, 0.5645], ["Al", 0.9172, 0.927, 0.2576], ["O", 0.4793, 0.3646, 0.5679], ["O", 0.199, 0.0102, 0.8367], ["O", 0.5803, 0.5364, 0.1388], ["Al", 0.1036, 0.1332, 0.3248], ["O", 0.1224, 0.1303, 0.4819], ["Al", 0.4347, 0.4509, 0.6864], ["Al", 0.3066, 0.6266, 0.4068], ["O", 0.8911, 0.2122, 0.5122], ["O", 0.1909, 0.2825, 0.3202], ["O", 0.9666, 0.459, 0.0885], ["Pr", 0.3698, 0.5674, 0.0862], ["O", 0.0327, 0.4907, 0.3306], ["O", 0.7812, 0.7762, 0.7098], ["O", 0.0923, 0.8014, 0.8891], ["O", 0.765, 0.6428, 0.4938], ["Al", 0.1128, 0.7166, 0.5902], ["Al", 0.7987, 0.7088, 0.36], ["O", 0.4354, 0.3543, 0.3071], ["O", 0.6433, 0.4144, 0.4032], ["O", 0.1209, 0.3414, 0.8826], ["O", 0.5813, 0.755, 0.8739], ["O", 0.4726, 0.5228, 0.9195], ["Pr", 0.5503, 0.7488, 0.4907], ["O", 0.8347, 0.9834, 0.5619], ["Al", 0.8925, 0.8705, 0.6429], ["Pr", 0.8181, 0.4078, 0.492], ["O", 0.5068, 0.8114, 0.0952], ["O", 0.4957, 0.5927, 0.6859], ["Pr", 0.2755, 0.9856, 0.5071], ["O", 0.7149, 0.0906, 0.369], ["O", 0.9507, 0.0563, 0.3361], ["O", 0.014, 0.1874, 0.7064], ["Pr", 0.6838, 0.7, 0.1141], ["Al", 0.7731, 0.4123, 0.7865], ["O", 0.6765, 0.5163, 0.8527], ["O", 0.0747, 0.1343, 0.1632], ["Al", 0.4602, 0.8316, 0.9505], ["O", 0.5079, 0.3476, 0.7768], ["Al", 0.2673, 0.3442, 0.8609], ["O", 0.7324, 0.9601, 0.8692], ["O", 0.3676, 0.7743, 0.3733], ["O", 0.5985, 0.1272, 0.7455], ["O", 0.9091, 0.3836, 0.852], ["O", 0.4522, 0.5763, 0.4348], ["Al", 0.8458, 0.0833, 0.446], ["Al", 0.9176, 0.4778, 0.2303], ["Al", 0.3393, 0.0584, 0.8258], ["Al", 0.5739, 0.397, 0.9102], ["O", 0.1249, 0.5957, 0.6811], ["Al", 0.0051, 0.264, 0.8347], ["O", 0.9593, 0.7424, 0.5919], ["Pr", 0.6076, 0.1236, 0.9505], ["O", 0.196, 0.0036, 0.2993], ["O", 0.6627, 0.7605, 0.3158], ["O", 0.3398, 0.2038, 0.891], ["Pr", 0.8159, 0.1223, 0.7289], ["Al", 0.1149, 0.9057, 0.7751], ["O", 0.3004, 0.3938, 0.0067], ["O", 0.9271, 0.1503, 0.9125], ["Al", 0.6668, 0.8504, 0.7847], ["O", 0.9151, 0.8077, 0.35], ["O", 0.7019, 0.3016, 0.8986]]}, "structure_after_r2scan": {"lattice_angstrom": [[11.754, 0.03, 0.112], [0.03, 11.02, 0.071], [0.112, 0.071, 11.431]], "sites_fractional": [["O", 0.9691, 0.9443, 0.76], ["Pr", 0.9134, 0.8995, 0.965], ["O", 0.59, 0.8783, 0.6684], ["O", 0.0974, 0.3703, 0.5377], ["O", 0.3425, 0.1602, 0.154], ["Pr", 0.0086, 0.5668, 0.9303], ["Al", 0.575, 0.2617, 0.6518], ["Pr", 0.922, 0.2428, 0.0995], ["Al", 0.3387, 0.2315, 0.2926], ["O", 0.8008, 0.9412, 0.1631], ["Al", 0.1646, 0.431, 0.3864], ["O", 0.5135, 0.2943, 0.0253], ["O", 0.7208, 0.3181, 0.6586], ["O", 0.3431, 0.736, 0.9395], ["O", 0.1648, 0.7101, 0.4477], ["O", 0.8607, 0.7059, 0.9903], ["Al", 0.5308, 0.021, 0.6306], ["O", 0.5022, 0.9487, 0.4813], ["Pr", 0.0832, 0.6883, 0.261], ["O", 0.391, 0.1149, 0.3821], ["Al", 0.8371, 0.656, 0.6255], ["Al", 0.5454, 0.0816, 0.4023], ["Al", 0.3684, 0.2526, 0.0348], ["O", 0.1658, 0.8507, 0.6444], ["O", 0.5593, 0.0512, 0.242], ["O", 0.2461, 0.9037, 0.0832], ["O", 0.0272, 0.8944, 0.1479], ["Al", 0.2084, 0.7828, 0.9896], ["O", 0.1616, 0.6536, 0.0694], ["O", 0.447, 0.9838, 0.9142], ["Pr", 0.3953, 0.9358, 0.2261], ["Al", 0.5469, 0.6126, 0.8211], ["O", 0.8409, 0.6103, 0.2486], ["O", 0.5733, 0.1536, 0.5357], ["O", 0.8414, 0.5103, 0.6706], ["Pr", 0.6302, 0.3504, 0.2037], ["O", 0.831, 0.3517, 0.2663], ["Al", 0.1819, 0.4662, 0.6255], ["O", 0.3838, 0.0388, 0.6757], ["O", 0.7291, 0.1699, 0.1189], ["Al", 0.1456, 0.995, 0.1527], ["O", 0.2455, 0.5552, 0.2834], ["O", 0.2601, 0.5002, 0.4959], ["O", 0.2878, 0.4193, 0.729], ["Al", 0.4877, 0.4304, 0.4229], ["Al", 0.7065, 0.0518, 0.221], ["Al", 0.0394, 0.2267, 0.5604], ["Al", 0.9211, 0.9291, 0.2532], ["O", 0.4761, 0.3671, 0.5634], ["O", 0.2038, 0.0059, 0.8412], ["O", 0.5817, 0.5321, 0.1258], ["Al", 0.1071, 0.1299, 0.33], ["O", 0.1173, 0.1149, 0.4872], ["Al", 0.4319, 0.4514, 0.6848], ["Al", 0.3052, 0.6356, 0.4064], ["O", 0.8977, 0.2226, 0.5047], ["O", 0.195, 0.2792, 0.3282], ["O", 0.9719, 0.4509, 0.0963], ["Pr", 0.3696, 0.5646, 0.0913], ["O", 0.0272, 0.4905, 0.3386], ["O", 0.7915, 0.7763, 0.7171], ["O", 0.0919, 0.7975, 0.8938], ["O", 0.7633, 0.6482, 0.4944], ["Al", 0.108, 0.7161, 0.5899], ["Al", 0.7987, 0.7139, 0.3575], ["O", 0.4363, 0.3515, 0.2985], ["O", 0.634, 0.4154, 0.3952], ["O", 0.1149, 0.3583, 0.8784], ["O", 0.5811, 0.7577, 0.8787], ["O", 0.4664, 0.5198, 0.915], ["Pr", 0.5536, 0.7446, 0.4881], ["O", 0.8376, 0.9932, 0.5698], ["Al", 0.8983, 0.8757, 0.6477], ["Pr", 0.8008, 0.4104, 0.4846], ["O", 0.5032, 0.8095, 0.099], ["O", 0.4907, 0.5997, 0.681], ["Pr", 0.28, 0.9679, 0.505], ["O", 0.72, 0.0863, 0.3703], ["O", 0.9509, 0.063, 0.3308], ["O", 0.0055, 0.2089, 0.7057], ["Pr", 0.6844, 0.7025, 0.1143], ["Al", 0.77, 0.4159, 0.7831], ["O", 0.6674, 0.5187, 0.8411], ["O", 0.0831, 0.1396, 0.1658], ["Al", 0.4595, 0.8302, 0.9546], ["O", 0.5069, 0.3439, 0.7717], ["Al", 0.2597, 0.3488, 0.8686], ["O", 0.7376, 0.9612, 0.8707], ["O", 0.3614, 0.7927, 0.3822], ["O", 0.601, 0.1192, 0.7414], ["O", 0.8998, 0.3926, 0.8583], ["O", 0.4507, 0.5834, 0.4164], ["Al", 0.8484, 0.0882, 0.4448], ["Al", 0.9175, 0.4754, 0.2355], ["Al", 0.3404, 0.0562, 0.8242], ["Al", 0.5695, 0.3941, 0.9043], ["O", 0.115, 0.5914, 0.685], ["Al", 0.0, 0.2745, 0.8406], ["O", 0.9596, 0.745, 0.5878], ["Pr", 0.6098, 0.1168, 0.9501], ["O", 0.1951, 0.9963, 0.2995], ["O", 0.6669, 0.7682, 0.3137], ["O", 0.3318, 0.2046, 0.8897], ["Pr", 0.8148, 0.1314, 0.7346], ["Al", 0.1162, 0.9063, 0.778], ["O", 0.2946, 0.39, 0.015], ["O", 0.9308, 0.1511, 0.9186], ["Al", 0.6732, 0.8482, 0.7862], ["O", 0.917, 0.8088, 0.3499], ["O", 0.6974, 0.2964, 0.8885]]}, "run_times": ["r²SCAN and HSE06 on the channel's crystal in our DFT code (8 atoms): 8 s on 16 vCPUs (Intel Xeon).", "melt and quench of the insulator on the channel with PET-MAD, 10 runs (280 atoms): 655 to 1,604 s each on 16 vCPUs (AMD EPYC, Intel Xeon).", "r²SCAN relaxation of the stack in our DFT code, 10 runs (376 atoms): 203 to 529 s each on 16 vCPUs (Intel Xeon).", "melt, quench and vibrations of the glass with PET-MAD, on its energy's gradient, 6 runs (110 atoms): 2,308 to 2,712 s each on 4 vCPUs (Intel Xeon).", "r²SCAN relaxation of the glass in our DFT code, 6 runs (110 atoms): 114 to 182 s each on 16 vCPUs (AMD EPYC).", "levels of the glass in our DFT code, once with HSE06 and twice with dielectric-dependent PBE0, 6 runs (110 atoms): 161 to 488 s each on 16 vCPUs (AMD EPYC)."]}